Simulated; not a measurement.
{"title": "H₂O breaking the last Si–O back bond of (*O)SiF₃, on α-quartz SiO₂(0001) with 9.7 geminal silanols per nm² (after 1 HF)", "sort": "cleavage of the last back bond", "process": "chemical etching, by neutral molecules or atoms in a vacuum, with no ions, light or solvent", "equation": "(*O)SiF₃ + H₂O(g) → *OH + SiF₃(OH)(g)", "notation": "A star marks an atom that is bound to the rest of the solid, a dot a dangling bond, and (g) one molecule or atom in the gas.", "surface": "α-quartz SiO₂(0001) with 9.7 geminal silanols per nm². On the reacting Si atom, F and F took the place of OH and OH. The surface had already been through (*O)₂SiF₂ + HF(g) → (*O)SiF₃ + *OH. Each earlier step gave the lowest such product that a search found, whatever its barrier.", "molecules": ["H₂O, water"], "series": [{"series": "A molecule breaks one of a surface atom's bonds (the proton's relay: none; the surface: α-quartz SiO₂(0001) with 9.7 geminal silanols per nm²; the site: 1; the bond: to *O (a back bond); the atom's end groups: F₃; the atom's bonds to the solid: 1; the earlier steps: 1 × HF)", "what_changes": "the etchant", "here": "H₂O"}, {"series": "A molecule breaks one of a surface atom's bonds (the etchant: H₂O; the surface: α-quartz SiO₂(0001) with 9.7 geminal silanols per nm²; the site: 1; the bond: to *O (a back bond); the atom's end groups: F₃; the atom's bonds to the solid: 1; the earlier steps: 1 × HF)", "what_changes": "the proton's relay", "here": "none"}, {"series": "A molecule breaks one of a surface atom's bonds (the etchant: H₂O; the proton's relay: none; the atom's end groups: F₃; the atom's bonds to the solid: 1; the earlier steps: 1 × HF; the kind of bond: one to the solid)", "what_changes": "the surface and its site", "here": "α-quartz SiO₂(0001) with 9.7 geminal silanols per nm²; site 1; (*O)SiF₃; bond to *O (a back bond)"}, {"series": "A molecule breaks one of a surface atom's bonds (the etchant: H₂O; the proton's relay: none; the surface: α-quartz SiO₂(0001) with 9.7 geminal silanols per nm²; the site: 1; the atom's end groups at first: F₂; the kind of bond: one to the solid; the earlier steps' gas: HF)", "what_changes": "the number of earlier steps on that atom", "here": "1, (*O)SiF₃, bond to *O (a back bond)"}], "method": {"slab": "The slab was cut from the bulk crystal, with five planes of Si. Its lowest layers are held at the bulk's places, and their cut bonds are capped with OH. Its top was annealed with the learned potential PET-MAD-S 1.6, and r²SCAN+rVV10 then chose among several forms. For this record DFT relaxed all but the 56 held atoms of the slab's 147 (Si₃₅H₂₇O₈₂F₃), in a periodic cell of 12.88 by 12.88 Å at 120° (1.44 nm²) that is 25 Å high.", "dft": "Plane-wave PAW DFT, with a cutoff of 570 eV (around which the plane waves fade out), the Γ point alone, Gaussian smearing of 0.01 eV and a dipole correction. Each gas is one molecule in a box, at the same cutoff. Structures were converged on r²SCAN+rVV10's own forces, to 0.03 eV/Å unless a doubt says otherwise, by our optimiser, in which a learned potential only chooses the next point. Each energy is then a single point with a search for lower electronic states, magnetic ones included. The values in HSE06-D3(BJ), rev-vdW-DF2, RPBE and ωB97M-V are such single points on r²SCAN+rVV10's structures, and not those methods' own minima or saddles. RPBE has no dispersion term, so can put a state that dispersion binds, as it does a large adsorbed molecule, far too high.", "search": "Paths were searched with the potential PET-MAD (PET-MAD-S 1.6, learned from r²SCAN without spin), with D3(BJ) added. From 1 choice of reacting atoms it relaxed 220 poses with the bonds half made, tried to climb from 28 of them to saddles, and drove the bonds from 16 other starts, and found 23 paths, repeats included. 5 of the lowest paths were then tried in DFT. The record gives one that runs downhill from the gas if there is one, and otherwise the lowest, preferring those without side reactions. Each saddle has a negative curvature in DFT, and was followed down on both sides. A lower path, or another reaction altogether, may exist. Any barrier between the gas and the path's start wasn't searched for in DFT. Beside those counts, a second search from 34 new starts, with another learned potential, offered DFT two further paths. The lowest product was also sought by a second search, from new starts. DFT also relaxed an adsorbed form that was built from a like step's. That gave the adsorbed complex.", "clusters": "A value “on a cluster” is the slab's in ωB97M-V, plus the named method's less ωB97M-V's on H9F3O3Si3, which is cut from each structure around the reacting atoms, with H on its 6 cut bonds. A gas is its own cluster. Those runs are the DFT code's, all-electron and scalar-relativistic, with the functionals in x2c-TZVPPall with added diffuse functions, and with no counterpoise correction. CCSD(T) is on restricted Hartree–Fock orbitals, with a frozen core and frozen natural orbitals, in x2c-TZVPPall, and MP2 adds the step to x2c-QZVPPall with diffuse functions, without extrapolating. Whatever the cluster leaves out, such as most of a molecule's binding by dispersion, stays the hybrid's. As a test of the cut, the change from r²SCAN+rVV10 to ωB97M-V in the barrier differs by 0.00 eV between cluster and slab, or 0% of that value. The lowest product has a cluster of its own, around its reacting atoms and any other changed bonds, which is cut from the surface before the step too. No test of that cut is given.", "zero_point_terms": "They are harmonic, from the vibrations of 10 atoms at and around the reacting bonds, with all the others held.", "warnings": "The optimiser's points go through the program's interface for dynamics, which can warn of a trajectory's energy whenever the search jumps to an unrelated structure. A real change of electronic state at a given structure shows against its single point, and is then listed as a doubt."}, "known_errors": ["Where 17 saddles from the same search were set against experiments, mostly for small molecules on silicon and metals, r²SCAN+rVV10's energy from the gas was off by 0.38 eV on average (70% of their mean size), and too low in 16. Against seven measured activation energies of eliminations from silanes, halodisilanes and germanes in the gas, r²SCAN+rVV10 with zero-point terms was off by 0.18 eV on average (8%), and missed our mark on the changes between like reactions (0.28 eV off, or about 100% of their mean size). On those molecules ωB97M-V (7%) and CCSD(T) (5%) met our marks. The highest step of one atom's removal didn't predict the measured activation energies of eight whole etches of Si and SiO₂, and missed our mark. Three of those, all by halogens or their atoms, had a stage for which no path to a stable product was found, and the other five were off by 0.8 eV on average (about 80%).", "In a random 44 steps with a whole barrier, a harder search from another seed moved that by a mean 0.04 eV (3%), and lowered no highest saddle by over 0.05 eV, but in two it found only a barrier 0.3 or 0.5 eV (5 or 48%) higher. Of eight with a partial or stray path, it lowered one by 1.05 eV (75% of those barriers' mean). Of 11 with no barrier, it gave a saddle in one. ", "Energies are electronic ones, extrapolated to no smearing, with no zero-point, thermal or entropy terms and no spin–orbit coupling. They hold for this slab and coverage, and the slab's size wasn't varied for this case.", "A surface that earlier steps prepared may not be in its lowest form. "], "reacting_bonds": {"mechanism_searched": "The reacting Si atom gains OH, and the O atom from which it parts gains H.", "site_and_mechanism": "directly", "bonds_to_form": ["Si85–O148", "O78–H149"], "bonds_to_break": ["O148–H149", "Si85–O78"]}, "outcome": "One saddle was found on the path.", "values": [{"quantity": "barrier", "definition": "The energy of the saddle less that of the adsorbed complex. The path itself starts 0.20 eV above the latter, and no barrier between those two was calculated.", "eV": {"r²SCAN+rVV10": 1.48, "CCSD(T) on a cluster": 1.76, "HSE06-D3(BJ)": 1.51, "rev-vdW-DF2": 1.5, "RPBE": 1.95, "ωB97M-V": 1.62}, "agreement": "The slab's 4 methods with dispersion span 0.14 eV, or 9% of r²SCAN+rVV10's value.", "zero_point_term_to_add_eV": {"r²SCAN+rVV10": -0.08}}, {"quantity": "saddle's energy from the gas", "definition": "The energy of the saddle less that of the reactants apart. It's negative where the saddle lies below the gas's level.", "eV": {"r²SCAN+rVV10": 0.77, "CCSD(T) on a cluster": 1.07, "HSE06-D3(BJ)": 0.88, "rev-vdW-DF2": 0.86, "RPBE": 1.56, "ωB97M-V": 0.94}, "agreement": "The slab's 4 methods with dispersion agree on the sign, and span 0.17 eV, or 22% of r²SCAN+rVV10's value. RPBE, without dispersion, has the same sign as r²SCAN+rVV10.", "zero_point_term_to_add_eV": {"r²SCAN+rVV10": 0.01}}, {"quantity": "reverse barrier", "definition": "The energy of the saddle less that of the path's end.", "eV": {"r²SCAN+rVV10": 1.15, "CCSD(T) on a cluster": 1.39, "HSE06-D3(BJ)": 1.26, "rev-vdW-DF2": 1.31, "RPBE": 2.06, "ωB97M-V": 1.26}, "agreement": "The slab's 4 methods with dispersion span 0.16 eV, or 14% of r²SCAN+rVV10's value.", "zero_point_term_to_add_eV": {"r²SCAN+rVV10": -0.07}}, {"quantity": "adsorption energy", "definition": "The energy of the adsorbed complex less that of the reactants apart. It's negative where the gas binds, before it reacts. Only places near the reacting sites were searched.", "eV": {"r²SCAN+rVV10": -0.71, "CCSD(T) on a cluster": -0.69, "HSE06-D3(BJ)": -0.64, "rev-vdW-DF2": -0.63, "RPBE": -0.38, "ωB97M-V": -0.67}, "agreement": "The slab's 4 methods with dispersion agree on the sign, and span 0.08 eV, or 11% of r²SCAN+rVV10's value. RPBE, without dispersion, has the same sign as r²SCAN+rVV10.", "zero_point_term_to_add_eV": {"r²SCAN+rVV10": 0.09}}, {"quantity": "reaction energy", "definition": "The energy of the products apart less that of the reactants apart. It's negative where the step releases energy. The surface after was relaxed from this path's end, and may not be in its lowest form.", "eV": {"r²SCAN+rVV10": 0.2, "CCSD(T) on a cluster": 0.19, "HSE06-D3(BJ)": 0.13, "rev-vdW-DF2": 0.01, "RPBE": -0.68, "ωB97M-V": 0.21}, "agreement": "The slab's 4 methods with dispersion agree on the sign, and span 0.20 eV, or 100% of r²SCAN+rVV10's value. RPBE, without dispersion, has the opposite sign to r²SCAN+rVV10.", "zero_point_term_to_add_eV": {"r²SCAN+rVV10": 0.05}}, {"quantity": "reaction energy to the lowest product found", "definition": "The same equation's energy, to the lowest product of a separate search over sites and conformers, which a learned potential proposed and DFT relaxed. No path to that product was calculated. This case's series take this value. Its route or site: directly. In it O78 is bonded to H149 and Si66; H149 is bonded to O78.", "eV": {"r²SCAN+rVV10": 0.15, "CCSD(T) on a cluster": 0.19, "HSE06-D3(BJ)": 0.09, "rev-vdW-DF2": -0.04, "RPBE": -0.72, "ωB97M-V": 0.17}, "agreement": "The slab's 4 methods with dispersion disagree on the sign, and span 0.21 eV, or 140% of r²SCAN+rVV10's value. RPBE, without dispersion, has the opposite sign to r²SCAN+rVV10."}, {"quantity": "reaction energy before anything leaves", "definition": "The energy of the path's end less that of the reactants apart.", "eV": {"r²SCAN+rVV10": -0.38, "CCSD(T) on a cluster": -0.32, "HSE06-D3(BJ)": -0.38, "rev-vdW-DF2": -0.45, "RPBE": -0.5, "ωB97M-V": -0.32}, "agreement": "The slab's 4 methods with dispersion agree on the sign, and span 0.13 eV, or 34% of r²SCAN+rVV10's value. RPBE, without dispersion, has the same sign as r²SCAN+rVV10.", "zero_point_term_to_add_eV": {"r²SCAN+rVV10": 0.08}}, {"quantity": "desorption energy of what leaves", "definition": "The energy of the products apart less that of the path's end. It includes the surface's relaxation afterwards, and no barrier to it was searched for.", "eV": {"r²SCAN+rVV10": 0.58, "CCSD(T) on a cluster": 0.51, "HSE06-D3(BJ)": 0.51, "rev-vdW-DF2": 0.46, "RPBE": -0.18, "ωB97M-V": 0.53}, "agreement": "The slab's 4 methods with dispersion agree on the sign, and span 0.12 eV, or 21% of r²SCAN+rVV10's value. RPBE, without dispersion, has the opposite sign to r²SCAN+rVV10.", "zero_point_term_to_add_eV": {"r²SCAN+rVV10": -0.03}}], "rate_constants": {"about": "log₁₀ of rates in s⁻¹ over one saddle at one site, by harmonic transition-state theory. Each takes its method's energies, and r²SCAN+rVV10's quantum vibrations of the atoms that the zero-point terms cover, with those under 50 cm⁻¹ raised to that. The spread is that of the methods with dispersion. It isn't the whole error, since tunnelling, other paths, anharmonic motion and the other atoms' entropy are left out. None is given where a barrier is too low for the theory, or from a molecule that the method binds by under 3kT. They haven't been checked against measurements, and aren't rates of growth or etching.", "tables": [{"of": "From the gas over the saddle. It's for a free site and an ideal gas at 1 Torr, and holds while adsorbed molecules mostly desorb again. None is given where they would mostly fill the site.", "rates": [{"celsius": 25, "log10_per_second": {"r²SCAN+rVV10": null, "CCSD(T) on a cluster": null, "HSE06-D3(BJ)": -13.4, "rev-vdW-DF2": -13.1, "RPBE": -24.9, "ωB97M-V": null}}, {"celsius": 250, "log10_per_second": {"r²SCAN+rVV10": -6.2, "CCSD(T) on a cluster": -9.1, "HSE06-D3(BJ)": -7.3, "rev-vdW-DF2": -7.1, "RPBE": -13.9, "ωB97M-V": -7.9}, "spread_in_decades": 2.9}, {"celsius": 600, "log10_per_second": {"r²SCAN+rVV10": -3.3, "CCSD(T) on a cluster": -5.0, "HSE06-D3(BJ)": -3.9, "rev-vdW-DF2": -3.8, "RPBE": -7.8, "ωB97M-V": -4.3}, "spread_in_decades": 1.7}]}, {"of": "From the adsorbed complex over the saddle. The molecule can desorb instead, so this doesn't rank gases by how readily they react.", "rates": [{"celsius": 25, "log10_per_second": {"r²SCAN+rVV10": -12.4, "CCSD(T) on a cluster": -17.1, "HSE06-D3(BJ)": -13.0, "rev-vdW-DF2": -12.7, "RPBE": -20.3, "ωB97M-V": -14.7}, "spread_in_decades": 4.7}, {"celsius": 250, "log10_per_second": {"r²SCAN+rVV10": -2.5, "CCSD(T) on a cluster": -5.2, "HSE06-D3(BJ)": -2.8, "rev-vdW-DF2": -2.7, "RPBE": -7.0, "ωB97M-V": -3.8}, "spread_in_decades": 2.7}, {"celsius": 600, "log10_per_second": {"r²SCAN+rVV10": 2.7, "CCSD(T) on a cluster": 1.1, "HSE06-D3(BJ)": 2.5, "rev-vdW-DF2": 2.6, "RPBE": 0.0, "ωB97M-V": 2.0}, "spread_in_decades": 1.6}]}, {"of": "Backwards from the path's end over the saddle. The molecule can desorb instead, so this doesn't rank gases by how readily they react.", "rates": [{"celsius": 25, "log10_per_second": {"r²SCAN+rVV10": -7.2, "CCSD(T) on a cluster": -11.3, "HSE06-D3(BJ)": -9.1, "rev-vdW-DF2": -10.0, "RPBE": null, "ωB97M-V": -9.1}, "spread_in_decades": 4.1}, {"celsius": 250, "log10_per_second": {"r²SCAN+rVV10": 0.5, "CCSD(T) on a cluster": -1.9, "HSE06-D3(BJ)": -0.6, "rev-vdW-DF2": -1.1, "RPBE": null, "ωB97M-V": -0.6}, "spread_in_decades": 2.4}, {"celsius": 600, "log10_per_second": {"r²SCAN+rVV10": 4.6, "CCSD(T) on a cluster": 3.2, "HSE06-D3(BJ)": 4.0, "rev-vdW-DF2": 3.7, "RPBE": null, "ωB97M-V": 4.0}, "spread_in_decades": 1.4}]}]}, "states": {"about": "All of these are r²SCAN+rVV10's, unless a key names another method. An atom's number is its place in the cell, and a bonded neighbour is any atom within about 1.3 times the sum of the covalent radii, which at a saddle can be a mere contact. Energies count from the surface before the step, with any arriving gas far away. An imaginary wavenumber is from DFT's curvature along a direction that the optimiser's model gave, so its size is a lower limit. Stiff vibrations are the harmonic ones above 1300 cm⁻¹, of the atoms around the reacting bonds alone. A slab's gap and edges are those of the whole thin slab at its k-points, surface states and underside included, so they aren't the material's own. Where a molecule has no bound empty level, its LUMO is a state of its box. The dipole is the whole cell's, and is positive where its positive end is on top.", "in_order": [{"state": "the surface before the step", "is": "a minimum", "lengths_Å": {"Si85–O78": 1.58}, "bonded_neighbours_Å": {"O78": "Si85 1.58, Si66 1.62", "Si85": "F145 1.56, F146 1.58, F144 1.59, O78 1.58"}, "bader_charges_e": {"O78": -1.68, "Si85": 3.39}, "gap_eV": {"r²SCAN+rVV10": 6.28, "HSE06-D3(BJ)": 7.47}, "band_edges_from_the_vacuum_eV": {"r²SCAN+rVV10": {"highest_filled": -8.2, "lowest_empty": -1.92}, "HSE06-D3(BJ)": {"highest_filled": -9.13, "lowest_empty": -1.66}}, "dipole_e_Å": -0.07, "angles_deg": {"Si85–O78–Si66": 162}}, {"state": "the arriving gas", "is": "a molecule of H₂O", "lengths_Å": {"O148–H149": 0.96}, "stiff_vibrations_per_cm": [1643, 3811, 3912], "bonded_neighbours_Å": {"O148": "H149 0.96, H150 0.96", "H149": "O148 0.96"}, "bader_charges_e": {"O148": -1.14, "H149": 0.57}, "homo_lumo_gap_eV": {"r²SCAN+rVV10": 7.22, "HSE06-D3(BJ)": 7.97}}, {"state": "the adsorbed complex", "is": "a minimum off the path, the lowest that was found with the gas whole, which may lie at another site", "energy_eV": -0.71, "lengths_Å": {"O148–H149": 0.97, "O148–H127": 1.78, "H149–O125": 2.03}, "stiff_vibrations_per_cm": [1652, 3647, 3872], "bonded_neighbours_Å": {"O125": "H131 0.97, Si91 1.63", "H127": "O121 0.98", "O148": "H150 0.96, H149 0.97", "H149": "O148 0.97"}, "bader_charges_e": {"O125": -1.47, "H127": 0.66, "O148": -1.19, "H149": 0.63, "sum over the atoms from the gas": 0.02}, "gap_eV": {"r²SCAN+rVV10": 6.4, "HSE06-D3(BJ)": 7.57}, "dipole_e_Å": 0.25}, {"state": "the path's start", "is": "a minimum", "energy_eV": -0.51, "lengths_Å": {"Si85–O148": 1.83, "O78–H149": 2.59, "O148–H149": 1.02, "Si85–O78": 1.67}}, {"state": "the saddle", "is": "a saddle", "energy_eV": 0.77, "lengths_Å": {"Si85–O148": 1.75, "O78–H149": 1.19, "O148–H149": 1.27, "Si85–O78": 1.89}, "angles_deg": {"H149–O148–Si85": 79, "O78–Si85–O148": 76, "O148–H149–O78": 130, "Si85–O78–H149": 75}, "imaginary_wavenumber_per_cm": 1027, "stiff_vibrations_per_cm": [1864, 3849], "bonded_neighbours_Å": {"O78": "H149 1.19, Si66 1.64, Si85 1.89", "Si85": "F145 1.61, F146 1.63, F144 1.64, O148 1.75, O78 1.89, O77 2.03", "O148": "H150 0.96, Si85 1.75", "H149": "O78 1.19"}, "bader_charges_e": {"O78": -1.57, "Si85": 3.39, "O148": -1.35, "H149": 0.64}, "gap_eV": {"r²SCAN+rVV10": 6.38, "HSE06-D3(BJ)": 7.57}, "dipole_e_Å": -0.11, "other_bonds_since_the_reactants": "O77–Si85 formed"}, {"state": "the path's end", "is": "a minimum", "energy_eV": -0.38, "lengths_Å": {"Si85–O148": 1.59, "O78–H149": 0.97, "O148–H149": 2.65, "Si85–O78": 3.87}, "stiff_vibrations_per_cm": [3123, 3734], "bonded_neighbours_Å": {"O78": "H149 0.97, Si66 1.64", "Si85": "F144 1.57, F146 1.57, F145 1.58, O148 1.59", "O148": "H150 1.00, Si85 1.59", "H149": "O78 0.97"}, "bader_charges_e": {"O78": -1.45, "Si85": 3.38, "O148": -1.5, "H149": 0.62}, "gap_eV": {"r²SCAN+rVV10": 6.38, "HSE06-D3(BJ)": 7.52}, "dipole_e_Å": 0.15}, {"state": "the surface after the step", "is": "a minimum", "lengths_Å": {"O78–H149": 0.98}, "stiff_vibrations_per_cm": [3478], "bonded_neighbours_Å": {"O78": "H149 0.98, Si66 1.63", "H149": "O78 0.98"}, "bader_charges_e": {"O78": -1.49, "H149": 0.65}, "gap_eV": {"r²SCAN+rVV10": 6.32, "HSE06-D3(BJ)": 7.49}, "band_edges_from_the_vacuum_eV": {"r²SCAN+rVV10": {"highest_filled": -8.04, "lowest_empty": -1.72}, "HSE06-D3(BJ)": {"highest_filled": -8.97, "lowest_empty": -1.48}}, "dipole_e_Å": 0.1}, {"state": "the leaving gas", "is": "a molecule of SiHOF₃", "lengths_Å": {"Si85–O148": 1.6}, "stiff_vibrations_per_cm": [3903], "bonded_neighbours_Å": {"Si85": "F145 1.56, F146 1.57, F144 1.57, O148 1.60", "O148": "H150 0.96, Si85 1.60"}, "bader_charges_e": {"Si85": 3.38, "O148": -1.43}, "homo_lumo_gap_eV": {"r²SCAN+rVV10": 8.55, "HSE06-D3(BJ)": 9.34}}]}, "structures": {"about": "Positions in Å of the reacting groups and the atoms that hold them, with the vacuum along +z. The minima and saddles are r²SCAN+rVV10's. The slab is periodic in its plane, so two bonded atoms may be printed a cell apart.", "the path's start": "Si66 4.16 0.92 12.55; O77 1.31 -0.83 13.18; O78 3.66 0.14 13.84; Si85 2.77 -0.90 14.81; F144 3.85 -0.91 16.04; F145 3.26 -2.27 14.06; F146 1.63 -1.76 15.63; O148 1.78 0.52 15.37; H149 2.00 1.52 15.27; H150 1.03 0.32 15.94", "the saddle": "Si66 4.18 1.00 12.53; O77 1.26 -0.88 13.37; O78 3.56 0.29 13.87; Si85 2.66 -1.07 14.83; F144 3.85 -1.06 15.96; F145 3.27 -2.22 13.89; F146 1.68 -2.06 15.67; O148 1.88 0.41 15.33; H149 2.78 0.87 14.56; H150 1.94 0.70 16.25", "the path's end": "Si66 4.23 1.05 12.52; O77 1.49 -0.89 12.89; O78 3.89 0.26 13.91; Si85 1.74 -1.47 16.63; F144 1.99 -0.81 18.03; F145 3.15 -1.91 16.08; F146 0.90 -2.78 16.87; O148 1.08 -0.47 15.59; H149 3.16 0.66 14.40; H150 0.10 -0.39 15.46"}, "run_times": ["r²SCAN+rVV10 relaxation, with the learned potential PET-MAD choosing the steps, 16 runs (144 to 150 atoms): 31 to 147 s each on 16 vCPUs (AMD EPYC, AMD EPYC 9755).", "r²SCAN+rVV10 single point, with a search for lower electronic states, 19 runs (144 to 150 atoms): 40 to 182 s each on 16 vCPUs (AMD EPYC, AMD EPYC 9755, Intel Xeon).", "search for the lowest product with the learned potential PET-MAD and D3(BJ), 2 runs (147 to 150 atoms): 676 to 1,020 s each on 16 vCPUs (AMD EPYC).", "r²SCAN+rVV10 relaxation of a molecule in the DFT code, with the learned potential PET-MAD choosing the steps, 4 runs (2 to 6 atoms): 11 to 29 s each on 8 vCPUs (AMD EPYC).", "r²SCAN+rVV10 single point of a molecule in the DFT code, with a search for lower electronic states, 4 runs (2 to 6 atoms): 12 to 25 s each on 8 vCPUs (AMD EPYC).", "relaxations with the learned potential PET-MAD and D3(BJ) (147 atoms): 568 s on 8 vCPUs (Intel Xeon).", "search for the step's paths with the learned potential PET-MAD and D3(BJ) (150 atoms): 15,229 s on 16 vCPUs (AMD EPYC).", "starts for a second search with the learned potential PET-MAD and D3(BJ) (150 atoms): 496 s on 8 vCPUs (AMD EPYC).", "searches for saddles and their ends with a learned potential, and not DFT (150 atoms): 136 s on one shared H100.", "single points on a second search's paths with the learned potential PET-MAD and D3(BJ) (150 atoms): 550 s on 4 vCPUs (AMD EPYC).", "r²SCAN+rVV10 search for saddles and their ends in the DFT code, with the learned potential PET-MAD choosing the steps (150 atoms): 691 s on 16 vCPUs (AMD EPYC).", "first guesses at the step's saddles with the learned potential PET-MAD and D3(BJ) (150 atoms): 655 s on 16 vCPUs (AMD EPYC).", "relaxations with a learned potential, and not DFT (144 atoms): 26 s on one shared H100.", "checks of the proposed structures with the learned potential PET-MAD and D3(BJ) (150 atoms): 62 s on 8 vCPUs (AMD EPYC).", "rev-vdW-DF2 single point, with a search for lower electronic states, 2 runs (144 to 147 atoms): 35 s each on 16 vCPUs (AMD EPYC).", "RPBE single point, with a search for lower electronic states, 2 runs (144 to 147 atoms): 24 to 37 s each on 16 vCPUs (AMD EPYC).", "HSE06-D3(BJ) single point, with a search for lower electronic states (144 atoms): 212 s on 16 vCPUs (AMD EPYC).", "ωB97M-V single point, with a search for lower electronic states (144 atoms): 859 s on 16 vCPUs (Intel Xeon 6975P-C).", "rev-vdW-DF2 single point of a molecule in the DFT code, with a search for lower electronic states, 2 runs (3 to 6 atoms): 13 to 26 s each on 8 vCPUs (AMD EPYC).", "RPBE single point of a molecule in the DFT code, with a search for lower electronic states, 2 runs (3 to 6 atoms): 6 to 14 s each on 8 vCPUs (AMD EPYC).", "HSE06-D3(BJ) single point of a molecule in the DFT code, with a search for lower electronic states, 2 runs (3 to 6 atoms): 12 to 30 s each on 8 vCPUs (AMD EPYC).", "ωB97M-V single point of a molecule in the DFT code, with a search for lower electronic states, 2 runs (3 to 6 atoms): 32 to 82 s each on 8 vCPUs (AMD EPYC).", "HSE06-D3(BJ) single point, with a search for lower electronic states (147 atoms): 20 s on one H200.", "ωB97M-V single point, with a search for lower electronic states (147 atoms): 25 s on one H200.", "rev-vdW-DF2 single points on 4 structures in the DFT code, with a search for lower electronic states (150 atoms): 326 s on 16 vCPUs (AMD EPYC 9755).", "RPBE single points on 4 structures in the DFT code, with a search for lower electronic states (150 atoms): 201 s on 16 vCPUs (AMD EPYC 9755).", "HSE06-D3(BJ) single points on 4 structures in the DFT code, with a search for lower electronic states (150 atoms): 50 s on one H100.", "ωB97M-V single points on 4 structures in the DFT code, with a search for lower electronic states (150 atoms): 99 s on one H100.", "r²SCAN+rVV10 force constants by finite differences in the DFT code, 5 runs (144 to 150 atoms): 305 to 1,023 s each on 16 vCPUs (AMD EPYC 9755, Intel Xeon 6975P-C).", "r²SCAN+rVV10 force constants by finite differences in the DFT code, 2 runs (3 to 6 atoms): 34 to 168 s each on 8 vCPUs (AMD EPYC).", "single points of a molecule or a capped cluster in HSE06-D3(BJ), ωB97M-V, r²SCAN+rVV10, in a triple-zeta basis, in the DFT code, 9 runs (3 to 18 atoms): 4 to 19 s each on 8 vCPUs (AMD EPYC, AMD EPYC 9755, Intel Xeon).", "CCSD(T) of a molecule or a capped cluster in a triple-zeta basis, with MP2 in a quadruple-zeta one, in the DFT code, 5 runs (9 to 18 atoms): 39 to 83 s each on 16 vCPUs (AMD EPYC, AMD EPYC 9755, Intel Xeon).", "CCSD(T) of a molecule or a capped cluster in a triple-zeta basis, with MP2 in a quadruple-zeta one, in the DFT code, 4 runs (3 to 12 atoms): 4 to 41 s each on 8 vCPUs (AMD EPYC, AMD EPYC 9755)."]}